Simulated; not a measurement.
{"formula": "SmCuAl", "space_group": "P-62m", "property": "orbital make-up of the electronic states", "method": {"name": "r²SCAN, with Löwdin's projections of the states", "program": "our DFT code", "known_error": "In our tests on 61 crystals, our DFT code and VASP agreed within 0.05 eV on a centre and 1 point on a share nine times in ten, but another choice of orbitals often changes a share by 10 to 60% of itself, and typically moves a centre by 0.1 eV, or by 0.3 for an early metal's d and 0.7 for a metal's p."}, "notes": ["Our DFT code projects the states on free atoms' orbitals, made orthogonal by Löwdin's method, and our own script averages over energy, so counts and shares are approximate.", "A shell's centre is the mean energy of the middle 80% of its filled states, over all its element's atoms, and its marks are the means around their 10% and 90% points. Its count includes its share of the bonds, so a formally empty shell has one too.", "Energies are from the Fermi level, and states are counted down to −12 eV, or −17 for Sm 5d and Al 3p. A shell may have gaps between its marks, so its centre is a mean and needn't be a level. Weight in a distant band can pull a mark far out, and the centre too.", "Densities of states are of both spins, and are converged to about 5%, except beside narrow peaks and in dips. Those at the Fermi level are averaged over about 0.1 eV, so beside a steep edge they take in its tail.", "The rest of the states lies in shells that aren't named, such as most elements' outer s, or in no orbital, as between the atoms. Most metals' empty p shells aren't projected on, so their neighbours' counts and shares take in part of that weight.", "The d shell of Sm is wide enough to take in part of the neighbours' states, so its weight in the filled states and at the Fermi level can be too high.", "The remaining notes are on the crystal's structure and ground state.", "Sm is calculated as trivalent, with its 4f electrons held in the core, so their moment and levels are left out. Its PAW file is pslibrary's, regenerated with an added f projector that was set by agreement with VASP."], "caution": "The crystal's structure or ground state is in some doubt; see the notes after the results.", "structure": {"cell": {"a": 7.132, "c": 4.044}, "sites": [["Sm", "3f", 0.416, 0, 0], ["Cu", "1a", 0, 0, 0], ["Cu", "2d", "1/3", "2/3", 0.5], ["Al", "3g", 0.7706, 0, 0.5]], "relaxed_in": "r²SCAN", "starting_structure": "a calculated one from the Materials Project"}, "values": {"filled_shells": {"Sm 5d": {"electrons_per_atom": 2.3, "centre_eV": -2.12, "lower_mark_eV": -4.8, "upper_mark_eV": -0.3}, "Cu 3d": {"electrons_per_atom": 9.7, "centre_eV": -3.44, "lower_mark_eV": -3.9, "upper_mark_eV": -2.9}, "Al 3p": {"electrons_per_atom": 2.4, "centre_eV": -2.39, "lower_mark_eV": -5.6, "upper_mark_eV": -0.4}}, "states_at_the_fermi_level_per_eV_per_atom": 0.63, "mean_states_per_eV_per_atom_in_ranges_from_the_fermi_level": {"−1.5 to 0 eV": 0.59, "−0.3 to 0 eV": 0.56, "0 to 0.3 eV": 0.57, "0 to 1.5 eV": 0.52}, "shares_at_the_fermi_level_percent": {"Sm 5d": 52, "Al 3p": 28, "Cu 3d": 5, "the rest": 15}, "states_at_the_fermi_level_per_eV_per_atom_of_its_element": {"Sm 5d": 0.98, "Cu 3d": 0.099, "Al 3p": 0.52}}, "ground_state": {"method": "r²SCAN", "program": "our DFT code", "energy_above_hull_meV_per_atom": 0, "magnetic_order_without_4f_moments": "none"}, "notes_on_the_results": {"notes": ["Within 1.5 eV of the Fermi level the density of states, per eV and atom and averaged over about 0.1 eV, is highest (0.68) at +1.35 eV. Within 1.5 eV of the Fermi level it is lowest (0.31) at +0.75 eV.", "The remaining notes are on the crystal's structure and ground state.", "Learned potentials relaxed some other structures of this formula and put them higher, and DFT didn't calculate them, so one may still be lower."]}, "run_times": {"this_property": ["Our DFT code, r²SCAN single point with density of states (9 atoms, 324 k-points, 1,936-point k-mesh for the density of states): 16 s on 16 vCPUs (AMD EPYC)."]}}